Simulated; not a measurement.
{"formula": "Ca2Pt3AgZn4", "space_group": "P-4m2", "property": "plasma frequency and Fermi velocity", "method": {"name": "r²SCAN", "program": "The DFT code and BoltzTraP2 26.3.1", "known_error": "In our tests on 28 metals, its plasma frequencies missed the measured ones by 13% in the median and were mostly too high, most of all in the magnets Fe and FeSn, at 1.7 and 2.6 times the measured."}, "notes": ["BoltzTraP2 interpolated the bands from 276 irreducible k-points. The sums over the Fermi surface are at 300 K, without spin–orbit coupling. The plasma frequency is Drude's, unscreened. All electrons are taken to have one mean free path λ, which isn't calculated. Correlations that make electrons heavier are left out."], "values": {"plasma_frequency_eV": 4.61, "rms_fermi_velocity_1e5_m_per_s": 6.66, "resistivity_times_mean_free_path_1e-16_ohm_m2": 16.3, "lowest_plasma_frequency_eV": 4.56, "highest_plasma_frequency_eV": 4.71, "resistivity_times_mean_free_path_along_best_axis_1e-16_ohm_m2": 16.2, "resistivity_times_mean_free_path_along_worst_axis_1e-16_ohm_m2": 16.5}, "structure": {"cell": {"a": 4.106, "c": 11.069}, "sites": [["Ca", "2g", 0, 0.5, 0.2586], ["Pt", "1a", 0, 0, 0], ["Pt", "2g", 0, 0.5, 0.638], ["Ag", "1b", 0.5, 0.5, 0], ["Zn", "1c", 0.5, 0.5, 0.5], ["Zn", "1d", 0, 0, 0.5], ["Zn", "2g", 0, 0.5, 0.8608]], "relaxed_in": "r²SCAN", "starting_structure": "a calculated one from the Alexandria database"}, "ground_state": {"method": "r²SCAN", "program": "dft", "energy_above_hull_meV_per_atom": 47, "magnetic_order": "none"}, "notes_on_the_results": {"notes": ["The plasma frequency is 4.56 eV in the ab plane and 4.71 along c, with a root mean square of 4.61. On their own k-mesh, these sums have 0.34 states per eV and atom at the Fermi level.", "The resistivity times λ is 16.2 × 10⁻¹⁶ Ω m² in the ab plane and 16.5 along c, with a harmonic mean of 16.3."]}, "run_times": {"this_property": ["r²SCAN single point with band energies (10 atoms, 256 k-points, bands at 50 k-points): 30 s on 4 vCPUs (AMD EPYC).", "r²SCAN single point with band energies, 4 runs (10 atoms, 256 k-points): from 16 s (bands at 115 k-points) to 36 s (bands at 320 k-points) on 16 vCPUs (AMD EPYC), summing to 1.7 min.", "BoltzTraP2, band interpolation and Boltzmann transport, 3 runs (10 atoms, 9 bands): from 8 s (276 irreducible k-points) to 11 s (50 irreducible k-points) on 4 vCPUs (AMD EPYC), summing to 29 s.", "Together these used 31 vCPU-minutes."]}}